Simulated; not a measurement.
{"formula": "PbHgNpCl6", "space_group": "P-31c", "property": "Mössbauer parameters", "of": {"nucleus": "237Np"}, "method": {"name": "r²SCAN+rVV10", "program": "dft", "known_error": "In our tests its isomer shifts missed 6 measured ones by 6 mm/s on average, of a range of 92."}, "notes": ["The parameters are for atoms at rest. They are calculated with harder PAW data than usual. Velocities are for the γ ray of 59.54 keV. The coupling is eQVzz, for the ground level's tabulated quadrupole moment Q of +3886 mb (Stone, IAEA, INDC(NDS)-0833, 2021).", "The isomer shift is against NpAl₂, from the density at the nucleus by a straight line that is fitted to the measured shifts of 6 sites. So few sites, of which only one is in a metal, make the known error itself unsure. The one of Np(VI) was missed by 16 mm/s when it was left out of the fit. We haven't compared this nucleus's calculated couplings with measured ones.", "Spin–orbit coupling is left out, which can move the gradients at and beside Pb, Hg and Np. In our tests it moved some heavy elements' by next to nothing, and Bi's in Bi₂Se₃ by over half.", "The gradients are those of the magnetic state, whose order, uneven filling of the orbitals or slight distortion can give a site a gradient or an asymmetry that the structure's symmetry forbids.", "The remaining notes are on the crystal's structure and ground state.", "A partly filled 5f shell has several states in r²SCAN, and a calculation can end in one that is up to 0.1 eV per atom above the lowest, with another gap and another ranking of the magnetic orders.", "The ground state's moments on neptunium are the spins alone, without the orbital moments that spin–orbit coupling brings. The real moments on neptunium, and their order, may be quite different, or they may vanish.", "r²SCAN puts the filled 5f levels of neptunium too high and the empty ones too low, so the real gap may be much wider than r²SCAN's, as it was by 1.5 to 2 eV in our tests of three dioxides.", "r²SCAN+rVV10 can choose the wrong magnetic order, or give one to a crystal that really has none."], "caution": "The crystal's structure or ground state is in some doubt; see the notes after the results.", "structure": {"cell": {"a": 7.386, "c": 13.378}, "sites": [["Pb", "2c", "1/3", "2/3", 0.25], ["Hg", "2b", 0, 0, 0], ["Np", "2d", "2/3", "1/3", 0.25], ["Cl", "12i", 0.0274, 0.3972, 0.6365]], "relaxed_in": "r²SCAN+rVV10", "starting_structure": "a calculated one from the Alexandria database"}, "values": {"sites": {"Np": {"isomer_shift_mm_per_s": -3, "quadrupole_coupling_mm_per_s": null}}}, "ground_state": {"method": "r²SCAN+rVV10", "program": "dft", "energy_above_hull_meV_per_atom": 178, "magnetic_order": "ferromagnetic", "kind_of_order_is_decided_in_this_method": false}, "notes_on_the_results": {"notes": ["At Np the calculation gives a quadrupole coupling eQVzz of +0.22 mm/s, from Vzz = +0.111 along c and η = 0, with Vzz in 10²¹ V/m².", "No quadrupole coupling is given as a value, since the f shell may be partly filled, and this calculation can't be relied on for which of its orbitals are filled.", "No hyperfine field is given, since at Np it usually comes mostly from the 5f electrons' orbital moment, which needs spin–orbit coupling.", "The remaining notes are on the crystal's structure and ground state.", "The crystal's relaxation moved far from the starting structure.", "The crystal's strongest bonds, judged by their lengths, formed layers before its relaxation, and now form a three-dimensional network.", "The magnetic order is undecided, since the lowest states are too close to rank with confidence. The spins lie 7.4 Å or more apart and hardly couple, so they would be paramagnetic at all but the lowest temperatures."]}, "run_times": {"this_property": ["r²SCAN+rVV10 single point with electric field gradients (18 atoms, 75 k-points, spin-polarised, 800 eV cutoff): 1.7 min on 16 vCPUs (AMD EPYC)."]}}